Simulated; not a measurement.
{"formula": "YAg2Au4Al", "space_group": "R-3m", "property": "Bader charges", "method": {"name": "r²SCAN, with Bader's analysis of the density", "program": "our DFT code", "known_error": "In our tests on over 100 crystals, our DFT code's and VASP's mean charges of an element differed by 0.01 e in the median, and by about 0.3 e at most, in perchlorates, where our DFT code's match a calculation with all the electrons."}, "notes": ["Sites are numbered by element in the order of the structure's list, and are given only where an element's atoms differ by 0.05 e or more.", "A Bader charge is not an oxidation state: in a salt it's usually smaller, and in an alloy it also counts how the atoms share the space.", "Our own script averages the atoms' charges, and gives any maximum of the density on a bond between two like atoms of a non-metal or metalloid to those atoms.", "Electrons between the atoms, as in an electride, count as an atom's unless the density has a maximum there.", "The values leave out spin–orbit coupling."], "values": {"mean_charges_e": {"Y": 1.84, "Ag": 0.03, "Au": -0.92, "Al": 1.76}, "charges_of_unlike_sites_e": {"Au1": -0.8, "Au2": -1.03}, "mean_basin_volumes_Å3": {"Y": 14.0, "Ag": 17.0, "Au": 22.9, "Al": 8.0}}, "structure": {"cell": {"a": 4.735, "c": 22.79}, "sites": [["Y", "3a", 0, 0, 0], ["Ag", "6c", 0, 0, 0.2564], ["Au", "6c", 0, 0, 0.1333], ["Au", "6c", 0, 0, 0.3872], ["Al", "3b", 0, 0, 0.5]], "relaxed_in": "r²SCAN", "starting_structure": "a calculated one from the Alexandria database"}, "ground_state": {"method": "r²SCAN", "program": "our DFT code", "energy_above_hull_meV_per_atom": 93, "magnetic_order": "none"}, "run_times": {"this_property": ["Our DFT code, r²SCAN single point with Bader charges (8 atoms, 784 k-points): 27 s on 4 vCPUs (Intel Xeon)."]}}